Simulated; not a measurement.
{"formula": "Tl5Br2Cl3", "space_group": "C2/m", "property": "spin–orbit splittings at the band edges", "method": {"name": "r²SCAN with spin–orbit coupling", "program": "dft", "known_error": "In our tests on 11 semiconductors with no atom heavier than tellurium, r²SCAN's split-off energies were typically 5% under the measured ones (in Carrier and Wei, arXiv:cond-mat/0403409), while its gaps are usually too narrow, and its spin splittings have had only one test against measurement (Sakano et al., arXiv:1205.3005)."}, "notes": ["The bands, and so the gap, were made self-consistent with spin–orbit coupling, with no atom moved.", "The crystal has an inversion, which with time reversal keeps every level twofold, so no band's spins are split.", "Coordinates of k are in the reciprocal axes of the conventional cell.", "The remaining notes are on the crystal's structure and ground state.", "Without spin–orbit coupling, the gap in r²SCAN+rVV10 of a halide of Tl or Pb is typically about 10% too narrow.", "With spin–orbit coupling a gap in r²SCAN+rVV10 is usually too narrow, so it needn't be nearer the real one than the gap without."], "structure": {"cell": {"a": 16.414, "b": 4.39, "c": 11.535, "beta": 126.65}, "sites": [["Tl", "2a", 0, 0, 0], ["Tl", "4i", 0.0996, 0, 0.4222], ["Tl", "4i", 0.2872, 0, 0.1992], ["Br", "4i", 0.3498, 0, 0.7404], ["Cl", "2d", 0, 0.5, 0.5], ["Cl", "4i", 0.1156, 0, 0.8617]], "relaxed_in": "r²SCAN+rVV10", "starting_structure": "a calculated one from the Alexandria database"}, "values": {"r²SCAN_gap_without_the_coupling_eV": 2.49, "r²SCAN_gap_with_the_coupling_eV": 2.28, "valence_top_at": "zone-boundary point k = (1, 0, −0.5)", "conduction_bottom_at": "zone-boundary point k = (0, 0, 0.5)", "valence_spin_splitting_meV": 0, "valence_spin_splitting_coefficient_α_eV_Å": 0, "conduction_spin_splitting_meV": 0, "conduction_spin_splitting_coefficient_α_eV_Å": 0}, "ground_state": {"method": "r²SCAN+rVV10", "program": "dft", "energy_above_hull_meV_per_atom": 47, "magnetic_order": "none"}, "notes_on_the_results": {"notes": ["Without the coupling, neither edge is a threefold level that lies clear of the other bands, so no split-off energy is given."]}, "run_times": {"this_property": ["r²SCAN single point, 2 runs (10 atoms): 6 s (36 k-points) and 12 s (135 k-points) on 4 vCPUs (AMD EPYC).", "r²SCAN single point with band energies (10 atoms, 36 k-points, bands at 85 k-points): 7 s on 16 vCPUs (AMD EPYC).", "r²SCAN single point with band energies (10 atoms, 36 k-points, bands at 44 k-points): 19 s on 4 vCPUs (AMD EPYC).", "r²SCAN+SOC single point with band energies (10 atoms, 36 k-points, with a search for the band edges over many further k-points): 12 s on 16 vCPUs (AMD EPYC).", "Together these used 7.5 vCPU-minutes."]}}